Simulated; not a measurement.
{"formula": "Sr3CaAu2", "space_group": "C2/m", "property": "plasma frequency and Fermi velocity", "method": {"name": "r²SCAN", "program": "The DFT code and BoltzTraP2 26.3.1", "known_error": "In our tests on 28 metals, its plasma frequencies missed the measured ones by 13% in the median and were mostly too high, most of all in the magnets Fe and FeSn, at 1.7 and 2.6 times the measured."}, "notes": ["BoltzTraP2 interpolated the bands from 2732 irreducible k-points. The sums over the Fermi surface are at 300 K, without spin–orbit coupling. The plasma frequency is Drude's, unscreened. All electrons are taken to have one mean free path λ, which isn't calculated. Correlations that make electrons heavier are left out.", "These are the figures of the magnetic order that is given, and can change much with that order."], "caution": "The crystal's structure or ground state is in some doubt; see the notes after the results.", "structure": {"cell": {"a": 18.333, "b": 4.602, "c": 12.543, "beta": 121.76}, "sites": [["Sr", "4i", 0.0895, 0, 0.434], ["Sr", "4i", 0.0912, 0, 0.952], ["Sr", "4i", 0.3401, 0, 0.2509], ["Ca", "4i", 0.3277, 0, 0.7388], ["Au", "4i", 0.2699, 0, 0.4433], ["Au", "4i", 0.2703, 0, 0.9408]], "relaxed_in": "r²SCAN", "starting_structure": "a calculated one from the Alexandria database"}, "values": {"plasma_frequency_eV": 2.33, "rms_fermi_velocity_1e5_m_per_s": 3.33, "resistivity_times_mean_free_path_1e-16_ohm_m2": 32.8, "lowest_plasma_frequency_eV": 2.02, "highest_plasma_frequency_eV": 2.48, "resistivity_times_mean_free_path_along_best_axis_1e-16_ohm_m2": 29.0, "resistivity_times_mean_free_path_along_worst_axis_1e-16_ohm_m2": 41.2, "spin_polarisation_of_current_percent": 1}, "ground_state": {"method": "r²SCAN", "program": "dft", "energy_above_hull_meV_per_atom": null, "magnetic_order": "ferrimagnetic", "kind_of_order_is_decided_in_this_method": false}, "notes_on_the_results": {"notes": ["The plasma frequency is 2.48 eV along b, 2.47 at 2° from the normal to the bc plane and 2.02 at 2° from c, with a root mean square of 2.33.", "The resistivity times λ is 29.0 × 10⁻¹⁶ Ω m² at 7° from the normal to the bc plane, 30.5 along b and 41.2 at 7° from c, with a harmonic mean of 32.8.", "The mean plasma frequency is 1.66 eV for the majority spin and 1.64 eV for the minority spin, which add in squares. In these sums the two spins have 0.34 and 0.36 states per eV and atom, with root-mean-square velocities of 3.40 and 3.27 × 10⁵ m/s. With one relaxation time, the current's spin polarisation is 1%, in favour of the majority spin.", "The remaining notes are on the crystal's structure and ground state.", "The magnetic order is undecided, since the lowest states are too close to rank with confidence. The spin density's absolute value adds up to 0.97 μB per formula unit, and the moments within atomic spheres, without their signs, to 0.05. Before it's relaxed, this state lies 2.0 meV per atom below the one without spin, and 2.3 on a finer k-mesh. Another pattern of the spins is too close in energy to rank, so the pattern is in doubt, and with it the bands near the Fermi level. DFT often gives a metal weak moments that the real one lacks, so this one's may not be real.", "A further run with spin–orbit coupling ended with markedly other moments than the ground state's, which may or may not be the coupling's doing.", "The energy above the hull has no value, since the competing phases weren't searched for spins that no one atom holds, which could lower them too. The crystal's state without spin lies at least 44 meV per atom above the hull, by our list of measured and predicted phases in the same method, and perhaps much more."]}, "run_times": {"this_property": ["r²SCAN single point with band energies, 2 runs (12 atoms, 216 k-points, spin-polarised): 16 min (bands at 58 k-points) and 17 min (bands at 137 k-points) on 4 vCPUs (Intel Xeon).", "r²SCAN single point with band energies, 12 runs (12 atoms, 216 k-points, spin-polarised): from 5.8 min (bands at 462 k-points) to 20 min (bands at 320 k-points) on 16 vCPUs (Intel Xeon), summing to 2.0 h.", "BoltzTraP2, band interpolation and Boltzmann transport, 5 runs (12 atoms): from 3 s (15 bands, 137 irreducible k-points) to 41 s (16 bands, 2,732 irreducible k-points) on 4 vCPUs, summing to 63 s.", "Together these used 35 vCPU-hours."]}}